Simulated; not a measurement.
{"material": "amorphous Ge₃₃Ti₂₇Si₂₄Ta₁₆ oxide", "nominal_atomic_percent": {"Ge": 10.71, "O": 67.53, "Si": 7.79, "Ta": 5.19, "Ti": 8.77}, "how_its_cells_were_made": "The learned potential PET-MAD-S 1.6 cooled 6 melts of about 100 atoms (starting temperature 3200 to 4400 K) at 71 to 96 K/ps, with its pressure corrected to DFT's, to 45% of their starting temperature, and then to 300 K in a few ps. VASP, in r²SCAN+rVV10 without spin, then relaxed each glass's atoms and volume at 0 K. Springs kept the hot anions from pairing. So fast a quench leaves more disorder than a real glass has, and the composition may really crystallise or unmix.", "cell": "Number 2 of 6. One cell's values scatter about the glass's.", "atoms_in_the_cell": {"Ge": 11, "O": 66, "Si": 8, "Ta": 4, "Ti": 9}, "structure": {"method": "A learned potential's quench, last relaxed in r²SCAN+rVV10 by our DFT code.", "cubic_cell_side_angstrom": 11.492, "positions_angstrom": {"Ge": [[3.24, 4.34, 8.02], [5.06, 10.39, 6.33], [10.52, 6.35, 2.36], [0.63, 8.67, 1.22], [10.64, 5.65, 9.62], [3.24, 6.05, 5.61], [5.6, 7.51, 7.38], [5.75, 8.34, 0.81], [2.69, 4.6, 3.14], [10.85, 3.77, 7.21], [11.25, 3.84, 3.98]], "O": [[4.85, 6.91, 1.1], [2.27, 8.37, 8.42], [8.16, 2.59, 10.83], [3.13, 2.92, 3.38], [3.77, 1.79, 1.03], [5.31, 0.5, 6.96], [7.45, 1.58, 8.31], [6.95, 4.35, 9.18], [9.01, 6.08, 9.91], [4.98, 9.46, 11.19], [4.67, 5.34, 8.35], [2.98, 0.44, 10.62], [11.44, 2.54, 0.86], [10.99, 5.45, 7.86], [2.02, 5.42, 8.62], [1.92, 2.96, 10.59], [7.19, 7.89, 11.4], [4.13, 10.82, 2.01], [10.46, 3.89, 5.52], [0.78, 2.83, 7.54], [5.52, 1.91, 10.0], [11.04, 9.12, 11.41], [10.14, 0.54, 2.04], [7.54, 0.11, 2.38], [3.19, 4.42, 6.26], [6.13, 9.1, 6.84], [0.08, 2.2, 3.48], [5.23, 3.8, 2.13], [9.52, 3.23, 8.16], [10.62, 9.61, 5.21], [2.09, 9.49, 0.7], [4.57, 3.96, 10.97], [3.36, 10.02, 6.41], [3.63, 5.86, 3.93], [6.17, 9.22, 2.23], [10.83, 0.57, 6.94], [1.68, 6.76, 6.04], [6.78, 5.0, 0.3], [1.18, 4.84, 3.97], [3.69, 2.75, 8.59], [0.49, 6.92, 1.51], [0.19, 7.07, 9.84], [2.17, 0.52, 7.82], [5.28, 1.34, 3.14], [6.76, 6.18, 7.2], [11.19, 8.19, 7.7], [10.28, 7.38, 3.75], [4.23, 10.31, 8.89], [9.09, 0.35, 4.51], [10.29, 4.67, 2.78], [0.32, 9.35, 2.81], [9.14, 0.08, 9.56], [0.58, 10.45, 9.0], [1.3, 0.52, 1.78], [9.24, 9.72, 2.98], [5.39, 7.91, 9.08], [8.46, 10.53, 7.2], [2.89, 4.95, 1.45], [11.12, 4.35, 10.62], [5.94, 3.46, 7.0], [4.31, 7.25, 6.25], [11.16, 1.79, 9.82], [5.65, 10.51, 4.68], [9.2, 6.53, 1.25], [9.16, 9.08, 9.28], [6.79, 10.24, 9.36]], "Si": [[9.02, 11.33, 2.96], [5.4, 9.46, 9.61], [8.3, 10.41, 8.82], [11.47, 1.45, 2.04], [6.14, 4.82, 7.85], [0.33, 2.9, 10.82], [10.5, 8.99, 3.72], [4.37, 2.45, 2.43]], "Ta": [[11.0, 8.99, 9.49], [5.82, 10.99, 2.93], [1.18, 7.0, 7.82], [2.76, 11.28, 0.86]], "Ti": [[8.92, 1.91, 9.34], [8.03, 6.31, 11.44], [3.63, 2.27, 10.54], [9.73, 11.0, 5.99], [4.67, 5.08, 0.94], [2.62, 10.23, 8.08], [5.71, 1.9, 8.02], [0.54, 1.07, 8.2], [6.56, 3.46, 10.66]]}}, "density": {"method": "The volume that VASP's r²SCAN+rVV10 gave after the learned potential's quench.", "known_error": "It was 4% from the measured density (root mean square) in 45 oxide glasses and dense films.", "g_per_cm3": 3.54}, "thermal_conductivity": {"method": "Calculated by the harmonic theory of Allen and Feldman, in r²SCAN+rVV10 without spin, by our plane-wave PAW DFT code. That relaxed the cell's atoms again at its volume, to 0.003 eV/Å, and found its force constants by perturbation theory, at 500 eV and Γ. They were interpolated to 4×4×4 wavevectors, with the long-ranged forces of the Born charges. A mode's diffusivity sums its couplings to the others by the heat flux, and we gave that sum's delta function a Gaussian's standard deviation of 1.3 meV, which is four spacings of the lower half of the modes. The modes have Bose–Einstein statistics, and the structure is frozen at every temperature. Anharmonicity, the long free paths of sound waves, any electrons' heat and a film's interfaces are left out.", "known_error": "It usually reads low, and it failed its check on films. For about 55 bulk oxide glasses at room temperature, it gave a median 0.8 of the measured value, and 0.65 to 1.1 for eight in ten. About a quarter of those were measured as diffusivities, which we multiplied by our own heat capacities. For 19 oxide and nitride films the median was 0.8 too, but that range was 0.5 to 1.6, and it predicted the changes between one laboratory's films no better than assuming none. In–Zn and In–Ga–Zn oxides read 0.45 to 0.75, and no oxide of Hf or Zr could be checked. Other temperatures are nearly unchecked, and the cold values can be much lower still, as Si₃N₄'s was at 100 K.", "at_300_k_w_per_m_k": 0.595, "along_x_y_and_z_at_300_k_w_per_m_k": [0.558, 0.674, 0.553], "by_temperature_w_per_m_k": {"100 K": 0.341, "150 K": 0.442, "200 K": 0.509, "250 K": 0.558, "300 K": 0.595, "400 K": 0.647, "500 K": 0.679, "600 K": 0.699}}, "dielectric_response": {"method": "Perturbation theory in r²SCAN+rVV10 by our DFT code, on a shifted 2×2×2 mesh, with the ions' part from the harmonic modes at Γ. One soft mode can dominate that part in a cell.", "known_error": "These weren't themselves checked against measurements. In 356 oxide cells both constants were a median 2% above those of a method in VASP, whose static constant erred by about 25% against measured oxides. That one was 1.6 to 1.8 times too high for five of nine films with much La or Zr, and only 0.4 to 0.6 of the four highest measured constants, those of Nb₂O₅, SrTa₂O₆, LaLuO₃ and a bismuth borate.", "electronic_dielectric_constant": 2.98, "static_dielectric_constant": 7.6, "mean_born_charges_e": {"Ge": 3.59, "O": -1.92, "Si": 3.56, "Ta": 5.15, "Ti": 4.26}}, "run_times": ["r²SCAN+rVV10 relaxation, perturbation theory with a field and Allen–Feldman sums in our DFT code (98 atoms): 560 s on 16 vCPUs (AMD EPYC)."]}